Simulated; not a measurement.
{"material": "amorphous La₀.₈Ti₀.₂O₁.₃₇N₀.₁₅ on 4H-SiC", "family": "amorphous insulators on GaN and silicon carbide", "design": {"channel": "4H-SiC", "host": "La", "guest": "Ti", "share": 0.2, "nitrogen": 0.1}, "what": "one periodic stack of partly crystallised La₀.₈Ti₀.₂O₁.₃₇N₀.₁₅ and 4H-SiC(0001), with two interfaces", "formula": "La28Ti7C120H24N6O59Si120", "method": "Quenched from the melt with the learned potential PET-MAD, and partly relaxed in r²SCAN with the channel's inner planes held. The barriers use this stack's line-up, HSE06 edges for the channel, and dielectric-dependent PBE0 edges for the vibrating glass. The channel is two mirrored halves, whose backs are capped with hydrogen and face each other across a gap.", "check_against_measurements": {"summary": "Barriers for holes were compared with 18 photoemission values from three groups, mostly of simple oxides on GaN. A change of insulator within one group's values was 0.63 eV off, against 1.03 eV for predicting no change, but among the metal oxides alone it was hardly better than predicting no change. Barriers for electrons failed the same check (1.6 eV off, no better than no change), and oxynitrides, the interface's own dipole and the other properties are unchecked.", "properties": {"barrier for holes": {"bar": "missed, with an error in a change of 0.63 eV, where 0.5 was allowed and predicting no change gives 1.03", "least_change_taken_as_resolved": "0.65 eV"}}, "failed": {"barrier for electrons": "an error in a change of 1.63 eV, against a bar of 0.50 and 1.60 for predicting no change"}}, "known_limit": "Against 12 measured cases on GaN and SiC, ten of this method's conduction edges were within about 0.8 eV, as often high as low. MgO's was about 3 eV too low, and that of an oxide of Al and Ti 1.5 eV too high. So a change in the barrier for electrons between insulators was no better than predicting none.", "caveats": ["By our own rule, a cell is partly crystallised if its cations' strongest Bragg peak is over half a perfect crystal's. Glassy ones have 0.15 to 0.4 of it, and some lie between.", "The hybrid's gaps of these glasses can miss those of real films by about 2 eV either way. Silica's is 9.9 eV against a measured 8.9 (Afanas'ev and Stesmans, 2000), and MgO's barriers on GaN are 2.3 eV for holes and 0.1 for electrons, against a measured 1.2 and 2.8 (Supardan and colleagues, 2019)."], "quench_ps": 13.8, "partly_crystallised": true, "strongest_bragg_peak_of_the_cations": 0.623, "barriers_ev": {"electrons": -0.594, "holes": 1.84}, "r2scan_gap_at_one_k_point_ev": 1.792, "largest_force_left_ev_angstrom": 0.054, "structure_from_learned_potential": {"lattice_angstrom": [[9.228, 5.328, 0.0], [-9.228, 5.328, 0.0], [0.0, 0.0, 46.177]], "sites_fractional": [["Si", 0.0011, 0.5029, 0.5942], ["Si", 0.1639, 0.8371, 0.5935], ["Si", 0.9911, 0.994, 0.5931], ["Si", 0.1699, 0.3271, 0.5928], ["Si", 0.33, 0.6603, 0.5938], ["Si", 0.3344, 0.1665, 0.5911], ["Si", 0.5016, 0.5009, 0.5947], ["Si", 0.663, 0.8426, 0.5932], ["Si", 0.495, 0.9974, 0.5934], ["Si", 0.6671, 0.3318, 0.5963], ["Si", 0.8331, 0.6645, 0.5939], ["Si", 0.8418, 0.1724, 0.5938], ["C", 0.1664, 0.669, 0.5806], ["C", 0.332, 0.9997, 0.579], ["C", 0.1632, 0.1594, 0.5792], ["C", 0.3347, 0.4972, 0.5801], ["C", 0.4935, 0.8306, 0.5796], ["C", 0.5031, 0.3355, 0.5802], ["C", 0.6667, 0.671, 0.5816], ["C", 0.8318, 0.003, 0.5791], ["C", 0.6676, 0.1658, 0.5815], ["C", 0.8317, 0.4972, 0.5807], ["C", 0.9964, 0.8308, 0.5795], ["C", 0.0059, 0.3379, 0.58], ["Si", 0.1665, 0.6671, 0.5394], ["Si", 0.333, 0.9996, 0.5385], ["Si", 0.1656, 0.1651, 0.5386], ["Si", 0.3338, 0.4996, 0.5391], ["Si", 0.4987, 0.8328, 0.5389], ["Si", 0.5012, 0.3343, 0.5392], ["Si", 0.6665, 0.6675, 0.5397], ["Si", 0.833, 0.0006, 0.5387], ["Si", 0.667, 0.1669, 0.5398], ["Si", 0.8327, 0.499, 0.5395], ["Si", 0.9993, 0.8327, 0.5389], ["Si", 0.001, 0.3344, 0.5391], ["C", 0.1667, 0.5, 0.5254], ["C", 0.3333, 0.8333, 0.5254], ["C", 0.1667, 1.0, 0.5254], ["C", 0.3333, 0.3333, 0.5254], ["C", 0.5, 0.6667, 0.5254], ["C", 0.5, 0.1667, 0.5254], ["C", 0.6667, 0.5, 0.5254], ["C", 0.8333, 0.8333, 0.5254], ["C", 0.6667, 1.0, 0.5254], ["C", 0.8333, 0.3333, 0.5254], ["C", 0.0, 0.6667, 0.5254], ["C", 0.0, 0.1667, 0.5254], ["Si", 0.1667, 0.5, 0.4844], ["Si", 0.3333, 0.8333, 0.4844], ["Si", 0.1667, 1.0, 0.4844], ["Si", 0.3333, 0.3333, 0.4844], ["Si", 0.5, 0.6667, 0.4844], ["Si", 0.5, 0.1667, 0.4844], ["Si", 0.6667, 0.5, 0.4844], ["Si", 0.8333, 0.8333, 0.4844], ["Si", 0.6667, 1.0, 0.4844], ["Si", 0.8333, 0.3333, 0.4844], ["Si", 0.0, 0.6667, 0.4844], ["Si", 0.0, 0.1667, 0.4844], ["C", 0.1667, 0.6667, 0.4708], ["C", 0.3333, 0.0, 0.4708], ["C", 0.1667, 0.1667, 0.4708], ["C", 0.3333, 0.5, 0.4708], ["C", 0.5, 0.8333, 0.4708], ["C", 0.5, 0.3333, 0.4708], ["C", 0.6667, 0.6667, 0.4708], ["C", 0.8333, 0.0, 0.4708], ["C", 0.6667, 0.1667, 0.4708], ["C", 0.8333, 0.5, 0.4708], ["C", 0.0, 0.8333, 0.4708], ["C", 0.0, 0.3333, 0.4708], ["Si", 0.1667, 0.6667, 0.4299], ["Si", 0.3333, 0.0, 0.4299], ["Si", 0.1667, 0.1667, 0.4299], ["Si", 0.3333, 0.5, 0.4299], ["Si", 0.5, 0.8333, 0.4299], ["Si", 0.5, 0.3333, 0.4299], ["Si", 0.6667, 0.6667, 0.4299], ["Si", 0.8333, 0.0, 0.4299], ["Si", 0.6667, 0.1667, 0.4299], ["Si", 0.8333, 0.5, 0.4299], ["Si", 0.0, 0.8333, 0.4299], ["Si", 0.0, 0.3333, 0.4299], ["C", 1.0, 0.5, 0.4164], ["C", 0.1667, 0.8333, 0.4164], ["C", 0.0, 0.0, 0.4164], ["C", 0.1667, 0.3333, 0.4164], ["C", 0.3333, 0.6667, 0.4164], ["C", 0.3333, 0.1667, 0.4164], ["C", 0.5, 0.5, 0.4164], ["C", 0.6667, 0.8333, 0.4164], ["C", 0.5, 1.0, 0.4164], ["C", 0.6667, 0.3333, 0.4164], ["C", 0.8333, 0.6667, 0.4164], ["C", 0.8333, 0.1667, 0.4164], ["Si", 1.0, 0.5, 0.3754], ["Si", 0.1667, 0.8333, 0.3754], ["Si", 0.0, 0.0, 0.3754], ["Si", 0.1667, 0.3333, 0.3754], ["Si", 0.3333, 0.6667, 0.3754], ["Si", 0.3333, 0.1667, 0.3754], ["Si", 0.5, 0.5, 0.3754], ["Si", 0.6667, 0.8333, 0.3754], ["Si", 0.5, 1.0, 0.3754], ["Si", 0.6667, 0.3333, 0.3754], ["Si", 0.8333, 0.6667, 0.3754], ["Si", 0.8333, 0.1667, 0.3754], ["C", 0.1667, 0.6667, 0.3617], ["C", 0.3333, 0.0, 0.3617], ["C", 0.1667, 0.1667, 0.3617], ["C", 0.3333, 0.5, 0.3617], ["C", 0.5, 0.8333, 0.3617], ["C", 0.5, 0.3333, 0.3617], ["C", 0.6667, 0.6667, 0.3617], ["C", 0.8333, 0.0, 0.3617], ["C", 0.6667, 0.1667, 0.3617], ["C", 0.8333, 0.5, 0.3617], ["C", 0.0, 0.8333, 0.3617], ["C", 0.0, 0.3333, 0.3617], ["H", 0.1667, 0.6667, 0.3385], ["H", 0.3333, 0.0, 0.3385], ["H", 0.1667, 0.1667, 0.3385], ["H", 0.3333, 0.5, 0.3385], ["H", 0.5, 0.8333, 0.3385], ["H", 0.5, 0.3333, 0.3385], ["H", 0.6667, 0.6667, 0.3385], ["H", 0.8333, 0.0, 0.3385], ["H", 0.6667, 0.1667, 0.3385], ["H", 0.8333, 0.5, 0.3385], ["H", 0.0, 0.8333, 0.3385], ["H", 0.0, 0.3333, 0.3385], ["Si", 0.0058, 0.5038, 0.999], ["Si", 0.1656, 0.8389, 0.9991], ["Si", 0.9981, 0.0036, 0.998], ["Si", 0.1668, 0.332, 0.9987], ["Si", 0.3359, 0.6609, 0.0007], ["Si", 0.3372, 0.1702, 0.0016], ["Si", 0.5026, 0.5002, 0.0001], ["Si", 0.6634, 0.8348, 0.0004], ["Si", 0.492, 0.9923, 0.0], ["Si", 0.6648, 0.3261, 0.9993], ["Si", 0.8324, 0.6666, 0.9996], ["Si", 0.8314, 0.1641, 0.0005], ["C", 0.1703, 0.6708, 0.0126], ["C", 0.3315, 0.0002, 0.0142], ["C", 0.166, 0.1667, 0.0132], ["C", 0.3331, 0.4948, 0.0139], ["C", 0.4971, 0.8303, 0.0143], ["C", 0.5048, 0.3359, 0.014], ["C", 0.667, 0.668, 0.0133], ["C", 0.8325, 0.9996, 0.0138], ["C", 0.6629, 0.1606, 0.0133], ["C", 0.8338, 0.4982, 0.0122], ["C", 0.998, 0.835, 0.0126], ["C", 0.0005, 0.3337, 0.0127], ["Si", 0.1674, 0.6678, 0.054], ["Si", 0.3328, 0.9996, 0.0547], ["Si", 0.166, 0.1667, 0.0542], ["Si", 0.333, 0.4986, 0.0546], ["Si", 0.4995, 0.8329, 0.0548], ["Si", 0.5012, 0.3342, 0.0547], ["Si", 0.6668, 0.6669, 0.0544], ["Si", 0.8335, 0.9999, 0.0545], ["Si", 0.6658, 0.1654, 0.0544], ["Si", 0.8334, 0.4996, 0.0539], ["Si", 0.9997, 0.834, 0.054], ["Si", 0.0003, 0.3335, 0.0541], ["C", 0.1667, 0.5, 0.068], ["C", 0.3333, 0.8333, 0.068], ["C", 0.1667, 1.0, 0.068], ["C", 0.3333, 0.3333, 0.068], ["C", 0.5, 0.6667, 0.068], ["C", 0.5, 0.1667, 0.068], ["C", 0.6667, 0.5, 0.068], ["C", 0.8333, 0.8333, 0.068], ["C", 0.6667, 1.0, 0.068], ["C", 0.8333, 0.3333, 0.068], ["C", 0.0, 0.6667, 0.068], ["C", 0.0, 0.1667, 0.068], ["Si", 0.1667, 0.5, 0.1091], ["Si", 0.3333, 0.8333, 0.1091], ["Si", 0.1667, 1.0, 0.1091], ["Si", 0.3333, 0.3333, 0.1091], ["Si", 0.5, 0.6667, 0.1091], ["Si", 0.5, 0.1667, 0.1091], ["Si", 0.6667, 0.5, 0.1091], ["Si", 0.8333, 0.8333, 0.1091], ["Si", 0.6667, 1.0, 0.1091], ["Si", 0.8333, 0.3333, 0.1091], ["Si", 0.0, 0.6667, 0.1091], ["Si", 0.0, 0.1667, 0.1091], ["C", 0.1667, 0.6667, 0.1227], ["C", 0.3333, 0.0, 0.1227], ["C", 0.1667, 0.1667, 0.1227], ["C", 0.3333, 0.5, 0.1227], ["C", 0.5, 0.8333, 0.1227], ["C", 0.5, 0.3333, 0.1227], ["C", 0.6667, 0.6667, 0.1227], ["C", 0.8333, 0.0, 0.1227], ["C", 0.6667, 0.1667, 0.1227], ["C", 0.8333, 0.5, 0.1227], ["C", 0.0, 0.8333, 0.1227], ["C", 0.0, 0.3333, 0.1227], ["Si", 0.1667, 0.6667, 0.1636], ["Si", 0.3333, 0.0, 0.1636], ["Si", 0.1667, 0.1667, 0.1636], ["Si", 0.3333, 0.5, 0.1636], ["Si", 0.5, 0.8333, 0.1636], ["Si", 0.5, 0.3333, 0.1636], ["Si", 0.6667, 0.6667, 0.1636], ["Si", 0.8333, 0.0, 0.1636], ["Si", 0.6667, 0.1667, 0.1636], ["Si", 0.8333, 0.5, 0.1636], ["Si", 0.0, 0.8333, 0.1636], ["Si", 0.0, 0.3333, 0.1636], ["C", 1.0, 0.5, 0.1771], ["C", 0.1667, 0.8333, 0.1771], ["C", 0.0, 0.0, 0.1771], ["C", 0.1667, 0.3333, 0.1771], ["C", 0.3333, 0.6667, 0.1771], ["C", 0.3333, 0.1667, 0.1771], ["C", 0.5, 0.5, 0.1771], ["C", 0.6667, 0.8333, 0.1771], ["C", 0.5, 1.0, 0.1771], ["C", 0.6667, 0.3333, 0.1771], ["C", 0.8333, 0.6667, 0.1771], ["C", 0.8333, 0.1667, 0.1771], ["Si", 1.0, 0.5, 0.2181], ["Si", 0.1667, 0.8333, 0.2181], ["Si", 0.0, 0.0, 0.2181], ["Si", 0.1667, 0.3333, 0.2181], ["Si", 0.3333, 0.6667, 0.2181], ["Si", 0.3333, 0.1667, 0.2181], ["Si", 0.5, 0.5, 0.2181], ["Si", 0.6667, 0.8333, 0.2181], ["Si", 0.5, 1.0, 0.2181], ["Si", 0.6667, 0.3333, 0.2181], ["Si", 0.8333, 0.6667, 0.2181], ["Si", 0.8333, 0.1667, 0.2181], ["C", 0.1667, 0.6667, 0.2318], ["C", 0.3333, 0.0, 0.2318], ["C", 0.1667, 0.1667, 0.2318], ["C", 0.3333, 0.5, 0.2318], ["C", 0.5, 0.8333, 0.2318], ["C", 0.5, 0.3333, 0.2318], ["C", 0.6667, 0.6667, 0.2318], ["C", 0.8333, 0.0, 0.2318], ["C", 0.6667, 0.1667, 0.2318], ["C", 0.8333, 0.5, 0.2318], ["C", 0.0, 0.8333, 0.2318], ["C", 0.0, 0.3333, 0.2318], ["H", 0.1667, 0.6667, 0.2549], ["H", 0.3333, 0.0, 0.2549], ["H", 0.1667, 0.1667, 0.2549], ["H", 0.3333, 0.5, 0.2549], ["H", 0.5, 0.8333, 0.2549], ["H", 0.5, 0.3333, 0.2549], ["H", 0.6667, 0.6667, 0.2549], ["H", 0.8333, 0.0, 0.2549], ["H", 0.6667, 0.1667, 0.2549], ["H", 0.8333, 0.5, 0.2549], ["H", 0.0, 0.8333, 0.2549], ["H", 0.0, 0.3333, 0.2549], ["O", 0.8347, 0.6579, 0.6293], ["N", 0.9936, 0.0199, 0.9605], ["O", 0.3221, 0.643, 0.6292], ["La", 0.0174, 0.1596, 0.7989], ["La", 0.2167, 0.0701, 0.9322], ["O", 0.9029, 0.263, 0.9127], ["O", 0.1028, 0.4537, 0.7449], ["O", 0.4125, 0.8858, 0.8284], ["O", 0.0215, 0.5192, 0.9637], ["N", 0.6692, 0.6984, 0.7521], ["N", 0.4001, 0.9325, 0.8969], ["O", 0.1946, 0.0173, 0.7368], ["O", 0.8116, 0.6585, 0.8934], ["La", 0.8573, 0.2582, 0.7359], ["O", 0.4718, 0.3607, 0.7447], ["N", 0.166, 0.3318, 0.9598], ["O", 0.4181, 0.2343, 0.683], ["O", 0.1036, 0.6416, 0.801], ["La", 0.2858, 0.5998, 0.7982], ["La", 0.8709, 0.5391, 0.6692], ["O", 0.9863, 0.1368, 0.7479], ["La", 0.2991, 0.7978, 0.658], ["Ti", 0.4932, 0.3237, 0.6479], ["O", 0.8667, 0.1898, 0.629], ["O", 0.7477, 0.9344, 0.696], ["La", 0.626, 0.0991, 0.9295], ["O", 0.343, 0.5823, 0.9087], ["O", 0.7718, 0.9001, 0.8098], ["La", 0.6122, 0.0674, 0.7995], ["Ti", 0.7463, 0.7348, 0.7903], ["Ti", 0.9714, 0.6782, 0.8743], ["La", 0.8493, 0.2975, 0.8657], ["La", 0.4399, 0.1152, 0.7264], ["La", 0.1464, 0.0575, 0.6609], ["O", 0.1102, 0.6244, 0.6922], ["O", 0.3414, 0.5835, 0.7101], ["O", 0.3496, 0.3371, 0.9143], ["O", 0.8717, 0.5259, 0.8486], ["O", 0.9289, 0.7744, 0.7798], ["O", 0.6307, 0.0594, 0.7477], ["O", 0.0458, 0.6048, 0.8989], ["Ti", 0.6473, 0.5212, 0.7342], ["O", 0.6561, 0.8412, 0.9651], ["O", 0.4719, 0.9723, 0.9648], ["La", 0.8633, 0.4993, 0.7956], ["O", 0.4804, 0.9892, 0.6287], ["O", 0.0407, 0.1065, 0.9063], ["La", 0.6144, 0.4366, 0.8654], ["O", 0.8522, 0.2706, 0.7901], ["La", 0.2503, 0.7337, 0.9344], ["La", 0.7413, 0.7688, 0.6589], ["O", 0.1784, 0.3061, 0.6275], ["O", 0.0817, 0.8707, 0.865], ["N", 0.9938, 0.2053, 0.8487], ["Ti", 0.205, 0.6175, 0.7249], ["O", 0.8478, 0.3131, 0.6866], ["O", 0.3522, 0.182, 0.9669], ["O", 0.3474, 0.5647, 0.8429], ["O", 0.9647, 0.8362, 0.6845], ["La", 0.3477, 0.0314, 0.8566], ["O", 0.671, 0.3095, 0.8969], ["O", 0.464, 0.9485, 0.6941], ["O", 0.4319, 0.1012, 0.7792], ["O", 0.6643, 0.3073, 0.9639], ["O", 0.2477, 0.3638, 0.7854], ["O", 0.3424, 0.6392, 0.9656], ["La", 0.4697, 0.7807, 0.8719], ["O", 0.1052, 0.2146, 0.6902], ["O", 0.6107, 0.2388, 0.8338], ["O", 0.7052, 0.9117, 0.8912], ["La", 0.234, 0.3175, 0.7312], ["O", 0.5067, 0.4933, 0.6309], ["La", 0.5538, 0.833, 0.7264], ["La", 0.0836, 0.3812, 0.66], ["O", 0.0036, 0.51, 0.63], ["O", 0.8319, 0.16, 0.9645], ["La", 0.1905, 0.8916, 0.7833], ["La", 0.7947, 0.8235, 0.9337], ["Ti", 0.3481, 0.4668, 0.9407], ["O", 0.9684, 0.9777, 0.6282], ["O", 0.378, 0.2811, 0.8529], ["La", 0.9363, 0.9119, 0.7281], ["O", 0.6575, 0.8702, 0.6281], ["O", 0.6737, 0.5539, 0.6954], ["O", 0.8275, 0.6644, 0.9637], ["O", 0.6618, 0.557, 0.8097], ["La", 0.2265, 0.3609, 0.8739], ["La", 0.8346, 0.4827, 0.9351], ["La", 0.9127, 0.9739, 0.8644], ["O", 0.1877, 0.0736, 0.8096], ["La", 0.4153, 0.293, 0.7998], ["O", 0.7734, 0.4596, 0.7456], ["La", 0.6794, 0.0972, 0.6602], ["Ti", 0.9937, 0.1915, 0.9405], ["N", 0.6568, 0.3256, 0.6346], ["O", 0.5031, 0.5049, 0.9641], ["O", 0.1645, 0.8536, 0.9634], ["O", 0.3441, 0.1732, 0.6269], ["O", 0.3098, 0.7646, 0.7517], ["O", 0.1645, 0.8552, 0.6288]]}, "structure_after_r2scan": {"lattice_angstrom": [[9.228, 5.328, 0.0], [-9.228, 5.328, 0.0], [0.0, 0.0, 46.177]], "sites_fractional": [["Si", 0.0015, 0.5037, 0.5939], ["Si", 0.1643, 0.8383, 0.5933], ["Si", 0.991, 0.9934, 0.5927], ["Si", 0.1703, 0.327, 0.5927], ["Si", 0.33, 0.6602, 0.5939], ["Si", 0.3352, 0.1668, 0.5908], ["Si", 0.5019, 0.5015, 0.5944], ["Si", 0.6631, 0.8418, 0.5933], ["Si", 0.4948, 0.9966, 0.5931], ["Si", 0.6676, 0.3318, 0.5959], ["Si", 0.8334, 0.6646, 0.5936], ["Si", 0.842, 0.172, 0.5936], ["C", 0.167, 0.6698, 0.5806], ["C", 0.3327, 0.0003, 0.5788], ["C", 0.1636, 0.1595, 0.5792], ["C", 0.3346, 0.4972, 0.5801], ["C", 0.494, 0.8301, 0.5796], ["C", 0.5033, 0.3358, 0.58], ["C", 0.6671, 0.671, 0.5815], ["C", 0.8319, 0.0027, 0.5791], ["C", 0.6678, 0.1655, 0.5816], ["C", 0.8319, 0.4974, 0.5805], ["C", 0.9965, 0.8307, 0.5793], ["C", 0.0062, 0.3381, 0.5801], ["Si", 0.1667, 0.6674, 0.5393], ["Si", 0.333, 0.9996, 0.5385], ["Si", 0.1656, 0.1649, 0.5386], ["Si", 0.3338, 0.4996, 0.5391], ["Si", 0.4986, 0.8325, 0.5389], ["Si", 0.5014, 0.3343, 0.539], ["Si", 0.6666, 0.6676, 0.5396], ["Si", 0.8329, 0.0005, 0.5387], ["Si", 0.667, 0.1667, 0.5397], ["Si", 0.8327, 0.499, 0.5394], ["Si", 0.9993, 0.8326, 0.5388], ["Si", 0.0013, 0.3345, 0.5391], ["C", 0.1667, 0.5, 0.5254], ["C", 0.3333, 0.8333, 0.5254], ["C", 0.1667, 1.0, 0.5254], ["C", 0.3333, 0.3333, 0.5254], ["C", 0.5, 0.6667, 0.5254], ["C", 0.5, 0.1667, 0.5254], ["C", 0.6667, 0.5, 0.5254], ["C", 0.8333, 0.8333, 0.5254], ["C", 0.6667, 1.0, 0.5254], ["C", 0.8333, 0.3333, 0.5254], ["C", 0.0, 0.6667, 0.5254], ["C", 0.0, 0.1667, 0.5254], ["Si", 0.1667, 0.5, 0.4844], ["Si", 0.3333, 0.8333, 0.4844], ["Si", 0.1667, 1.0, 0.4844], ["Si", 0.3333, 0.3333, 0.4844], ["Si", 0.5, 0.6667, 0.4844], ["Si", 0.5, 0.1667, 0.4844], ["Si", 0.6667, 0.5, 0.4844], ["Si", 0.8333, 0.8333, 0.4844], ["Si", 0.6667, 1.0, 0.4844], ["Si", 0.8333, 0.3333, 0.4844], ["Si", 0.0, 0.6667, 0.4844], ["Si", 0.0, 0.1667, 0.4844], ["C", 0.1667, 0.6667, 0.4708], ["C", 0.3333, 0.0, 0.4708], ["C", 0.1667, 0.1667, 0.4708], ["C", 0.3333, 0.5, 0.4708], ["C", 0.5, 0.8333, 0.4708], ["C", 0.5, 0.3333, 0.4708], ["C", 0.6667, 0.6667, 0.4708], ["C", 0.8333, 0.0, 0.4708], ["C", 0.6667, 0.1667, 0.4708], ["C", 0.8333, 0.5, 0.4708], ["C", 0.0, 0.8333, 0.4708], ["C", 0.0, 0.3333, 0.4708], ["Si", 0.1667, 0.6667, 0.4299], ["Si", 0.3333, 0.0, 0.4299], ["Si", 0.1667, 0.1667, 0.4299], ["Si", 0.3333, 0.5, 0.4299], ["Si", 0.5, 0.8333, 0.4299], ["Si", 0.5, 0.3333, 0.4299], ["Si", 0.6667, 0.6667, 0.4299], ["Si", 0.8333, 0.0, 0.4299], ["Si", 0.6667, 0.1667, 0.4299], ["Si", 0.8333, 0.5, 0.4299], ["Si", 0.0, 0.8333, 0.4299], ["Si", 0.0, 0.3333, 0.4299], ["C", 1.0, 0.5, 0.4164], ["C", 0.1667, 0.8333, 0.4164], ["C", 0.0, 0.0, 0.4164], ["C", 0.1667, 0.3333, 0.4164], ["C", 0.3333, 0.6667, 0.4164], ["C", 0.3333, 0.1667, 0.4164], ["C", 0.5, 0.5, 0.4164], ["C", 0.6667, 0.8333, 0.4164], ["C", 0.5, 1.0, 0.4164], ["C", 0.6667, 0.3333, 0.4164], ["C", 0.8333, 0.6667, 0.4164], ["C", 0.8333, 0.1667, 0.4164], ["Si", 1.0, 0.5, 0.3754], ["Si", 0.1667, 0.8333, 0.3754], ["Si", 0.0, 0.0, 0.3754], ["Si", 0.1667, 0.3333, 0.3754], ["Si", 0.3333, 0.6667, 0.3754], ["Si", 0.3333, 0.1667, 0.3754], ["Si", 0.5, 0.5, 0.3754], ["Si", 0.6667, 0.8333, 0.3754], ["Si", 0.5, 1.0, 0.3754], ["Si", 0.6667, 0.3333, 0.3754], ["Si", 0.8333, 0.6667, 0.3754], ["Si", 0.8333, 0.1667, 0.3754], ["C", 0.1667, 0.6667, 0.3617], ["C", 0.3333, 0.0, 0.3617], ["C", 0.1667, 0.1667, 0.3617], ["C", 0.3333, 0.5, 0.3617], ["C", 0.5, 0.8333, 0.3617], ["C", 0.5, 0.3333, 0.3617], ["C", 0.6667, 0.6667, 0.3617], ["C", 0.8333, 0.0, 0.3617], ["C", 0.6667, 0.1667, 0.3617], ["C", 0.8333, 0.5, 0.3617], ["C", 0.0, 0.8333, 0.3617], ["C", 0.0, 0.3333, 0.3617], ["H", 0.1667, 0.6667, 0.3385], ["H", 0.3333, 0.0, 0.3385], ["H", 0.1667, 0.1667, 0.3385], ["H", 0.3333, 0.5, 0.3385], ["H", 0.5, 0.8333, 0.3385], ["H", 0.5, 0.3333, 0.3385], ["H", 0.6667, 0.6667, 0.3385], ["H", 0.8333, 0.0, 0.3385], ["H", 0.6667, 0.1667, 0.3385], ["H", 0.8333, 0.5, 0.3385], ["H", 0.0, 0.8333, 0.3385], ["H", 0.0, 0.3333, 0.3385], ["Si", 0.0061, 0.5044, 0.9994], ["Si", 0.1648, 0.8385, 0.9993], ["Si", 0.998, 0.0035, 0.9984], ["Si", 0.1661, 0.3321, 0.9992], ["Si", 0.3357, 0.6611, 0.0012], ["Si", 0.3376, 0.1696, 0.0014], ["Si", 0.5018, 0.5001, 0.0003], ["Si", 0.6634, 0.8347, 0.0005], ["Si", 0.4919, 0.9922, 0.0004], ["Si", 0.6663, 0.3294, 0.9996], ["Si", 0.832, 0.6676, 0.9997], ["Si", 0.8312, 0.1644, 0.0011], ["C", 0.1705, 0.6711, 0.0129], ["C", 0.3314, 0.0, 0.0142], ["C", 0.1669, 0.1669, 0.0131], ["C", 0.3328, 0.4951, 0.0142], ["C", 0.4975, 0.8305, 0.0144], ["C", 0.5044, 0.3359, 0.0139], ["C", 0.6663, 0.6678, 0.0134], ["C", 0.8321, 0.9997, 0.014], ["C", 0.6628, 0.1619, 0.0132], ["C", 0.8345, 0.5, 0.0124], ["C", 0.9978, 0.835, 0.0127], ["C", 1.0, 0.334, 0.013], ["Si", 0.1675, 0.668, 0.0542], ["Si", 0.3327, 0.9995, 0.0547], ["Si", 0.1662, 0.1666, 0.0542], ["Si", 0.3329, 0.4984, 0.0548], ["Si", 0.4995, 0.8329, 0.0548], ["Si", 0.5012, 0.3341, 0.0546], ["Si", 0.6666, 0.6668, 0.0544], ["Si", 0.8333, 0.9997, 0.0545], ["Si", 0.6656, 0.1655, 0.0544], ["Si", 0.8335, 0.4999, 0.054], ["Si", 0.9996, 0.834, 0.054], ["Si", 0.0003, 0.3335, 0.0542], ["C", 0.1667, 0.5, 0.068], ["C", 0.3333, 0.8333, 0.068], ["C", 0.1667, 1.0, 0.068], ["C", 0.3333, 0.3333, 0.068], ["C", 0.5, 0.6667, 0.068], ["C", 0.5, 0.1667, 0.068], ["C", 0.6667, 0.5, 0.068], ["C", 0.8333, 0.8333, 0.068], ["C", 0.6667, 1.0, 0.068], ["C", 0.8333, 0.3333, 0.068], ["C", 0.0, 0.6667, 0.068], ["C", 0.0, 0.1667, 0.068], ["Si", 0.1667, 0.5, 0.1091], ["Si", 0.3333, 0.8333, 0.1091], ["Si", 0.1667, 1.0, 0.1091], ["Si", 0.3333, 0.3333, 0.1091], ["Si", 0.5, 0.6667, 0.1091], ["Si", 0.5, 0.1667, 0.1091], ["Si", 0.6667, 0.5, 0.1091], ["Si", 0.8333, 0.8333, 0.1091], ["Si", 0.6667, 1.0, 0.1091], ["Si", 0.8333, 0.3333, 0.1091], ["Si", 0.0, 0.6667, 0.1091], ["Si", 0.0, 0.1667, 0.1091], ["C", 0.1667, 0.6667, 0.1227], ["C", 0.3333, 0.0, 0.1227], ["C", 0.1667, 0.1667, 0.1227], ["C", 0.3333, 0.5, 0.1227], ["C", 0.5, 0.8333, 0.1227], ["C", 0.5, 0.3333, 0.1227], ["C", 0.6667, 0.6667, 0.1227], ["C", 0.8333, 0.0, 0.1227], ["C", 0.6667, 0.1667, 0.1227], ["C", 0.8333, 0.5, 0.1227], ["C", 0.0, 0.8333, 0.1227], ["C", 0.0, 0.3333, 0.1227], ["Si", 0.1667, 0.6667, 0.1636], ["Si", 0.3333, 0.0, 0.1636], ["Si", 0.1667, 0.1667, 0.1636], ["Si", 0.3333, 0.5, 0.1636], ["Si", 0.5, 0.8333, 0.1636], ["Si", 0.5, 0.3333, 0.1636], ["Si", 0.6667, 0.6667, 0.1636], ["Si", 0.8333, 0.0, 0.1636], ["Si", 0.6667, 0.1667, 0.1636], ["Si", 0.8333, 0.5, 0.1636], ["Si", 0.0, 0.8333, 0.1636], ["Si", 0.0, 0.3333, 0.1636], ["C", 1.0, 0.5, 0.1771], ["C", 0.1667, 0.8333, 0.1771], ["C", 0.0, 0.0, 0.1771], ["C", 0.1667, 0.3333, 0.1771], ["C", 0.3333, 0.6667, 0.1771], ["C", 0.3333, 0.1667, 0.1771], ["C", 0.5, 0.5, 0.1771], ["C", 0.6667, 0.8333, 0.1771], ["C", 0.5, 1.0, 0.1771], ["C", 0.6667, 0.3333, 0.1771], ["C", 0.8333, 0.6667, 0.1771], ["C", 0.8333, 0.1667, 0.1771], ["Si", 1.0, 0.5, 0.2181], ["Si", 0.1667, 0.8333, 0.2181], ["Si", 0.0, 0.0, 0.2181], ["Si", 0.1667, 0.3333, 0.2181], ["Si", 0.3333, 0.6667, 0.2181], ["Si", 0.3333, 0.1667, 0.2181], ["Si", 0.5, 0.5, 0.2181], ["Si", 0.6667, 0.8333, 0.2181], ["Si", 0.5, 1.0, 0.2181], ["Si", 0.6667, 0.3333, 0.2181], ["Si", 0.8333, 0.6667, 0.2181], ["Si", 0.8333, 0.1667, 0.2181], ["C", 0.1667, 0.6667, 0.2318], ["C", 0.3333, 0.0, 0.2318], ["C", 0.1667, 0.1667, 0.2318], ["C", 0.3333, 0.5, 0.2318], ["C", 0.5, 0.8333, 0.2318], ["C", 0.5, 0.3333, 0.2318], ["C", 0.6667, 0.6667, 0.2318], ["C", 0.8333, 0.0, 0.2318], ["C", 0.6667, 0.1667, 0.2318], ["C", 0.8333, 0.5, 0.2318], ["C", 0.0, 0.8333, 0.2318], ["C", 0.0, 0.3333, 0.2318], ["H", 0.1667, 0.6667, 0.2549], ["H", 0.3333, 0.0, 0.2549], ["H", 0.1667, 0.1667, 0.2549], ["H", 0.3333, 0.5, 0.2549], ["H", 0.5, 0.8333, 0.2549], ["H", 0.5, 0.3333, 0.2549], ["H", 0.6667, 0.6667, 0.2549], ["H", 0.8333, 0.0, 0.2549], ["H", 0.6667, 0.1667, 0.2549], ["H", 0.8333, 0.5, 0.2549], ["H", 0.0, 0.8333, 0.2549], ["H", 0.0, 0.3333, 0.2549], ["O", 0.8344, 0.6579, 0.6291], ["N", 0.9939, 0.0211, 0.9608], ["O", 0.3191, 0.6419, 0.6293], ["La", 0.0245, 0.1748, 0.7983], ["La", 0.2134, 0.0706, 0.9324], ["O", 0.8977, 0.2587, 0.913], ["O", 0.1078, 0.4697, 0.7464], ["O", 0.4247, 0.9015, 0.8292], ["O", 0.0246, 0.5212, 0.9642], ["N", 0.6763, 0.7079, 0.7516], ["N", 0.42, 0.9512, 0.8977], ["O", 0.2014, 0.0279, 0.7387], ["O", 0.8338, 0.672, 0.8943], ["La", 0.8641, 0.2702, 0.7352], ["O", 0.4797, 0.3701, 0.7441], ["N", 0.1637, 0.3314, 0.9603], ["O", 0.4225, 0.2387, 0.6829], ["O", 0.1117, 0.6594, 0.8019], ["La", 0.2892, 0.6125, 0.7978], ["La", 0.8686, 0.5362, 0.6683], ["O", 0.9934, 0.151, 0.7478], ["La", 0.2954, 0.7984, 0.6573], ["Ti", 0.4965, 0.3265, 0.6476], ["O", 0.8675, 0.1903, 0.6289], ["O", 0.7502, 0.9413, 0.6958], ["La", 0.6278, 0.1204, 0.9315], ["O", 0.3493, 0.5874, 0.9089], ["O", 0.7652, 0.912, 0.8071], ["La", 0.6234, 0.0792, 0.7994], ["Ti", 0.7521, 0.7481, 0.7896], ["Ti", 0.9919, 0.6922, 0.8746], ["La", 0.8552, 0.3059, 0.8664], ["La", 0.4414, 0.1191, 0.7265], ["La", 0.1505, 0.0685, 0.6595], ["O", 0.1096, 0.6262, 0.6924], ["O", 0.3456, 0.5941, 0.7118], ["O", 0.3416, 0.3352, 0.9147], ["O", 0.8894, 0.5416, 0.8488], ["O", 0.9373, 0.7943, 0.7806], ["O", 0.6366, 0.0717, 0.7474], ["O", 0.0635, 0.6179, 0.8996], ["Ti", 0.6547, 0.5306, 0.7334], ["O", 0.6564, 0.8399, 0.9652], ["O", 0.4721, 0.9709, 0.965], ["La", 0.8722, 0.5123, 0.7956], ["O", 0.4787, 0.9872, 0.6285], ["O", 0.0342, 0.1014, 0.9068], ["La", 0.633, 0.4578, 0.8646], ["O", 0.8597, 0.2852, 0.7897], ["La", 0.2676, 0.7488, 0.9355], ["La", 0.7542, 0.7798, 0.6587], ["O", 0.1788, 0.3046, 0.6277], ["O", 0.1015, 0.8866, 0.8661], ["N", 0.0024, 0.2198, 0.8483], ["Ti", 0.2082, 0.6301, 0.7254], ["O", 0.8466, 0.3138, 0.6862], ["O", 0.3546, 0.1792, 0.9666], ["O", 0.3491, 0.5759, 0.8427], ["O", 0.9775, 0.8527, 0.6849], ["La", 0.3699, 0.0522, 0.8581], ["O", 0.678, 0.3293, 0.8974], ["O", 0.4624, 0.9501, 0.6939], ["O", 0.4409, 0.1162, 0.7806], ["O", 0.6712, 0.3182, 0.964], ["O", 0.2564, 0.378, 0.785], ["O", 0.3417, 0.6376, 0.966], ["La", 0.4762, 0.7873, 0.8715], ["O", 0.1124, 0.2246, 0.6907], ["O", 0.6287, 0.2496, 0.8351], ["O", 0.713, 0.8916, 0.8871], ["La", 0.2437, 0.3335, 0.7307], ["O", 0.5079, 0.4938, 0.6306], ["La", 0.5593, 0.8425, 0.7263], ["La", 0.0836, 0.3837, 0.659], ["O", 0.0035, 0.5115, 0.6297], ["O", 0.8329, 0.1617, 0.9651], ["La", 0.198, 0.9085, 0.7848], ["La", 0.796, 0.8286, 0.9334], ["Ti", 0.3464, 0.4681, 0.9413], ["O", 0.9679, 0.9767, 0.6279], ["O", 0.3958, 0.3031, 0.8527], ["La", 0.9465, 0.9277, 0.7278], ["O", 0.6575, 0.8684, 0.6283], ["O", 0.6795, 0.5616, 0.6947], ["O", 0.8271, 0.6684, 0.9638], ["O", 0.6748, 0.5715, 0.81], ["La", 0.2359, 0.3722, 0.8737], ["La", 0.8478, 0.4978, 0.9352], ["La", 0.9292, 0.9848, 0.8634], ["O", 0.193, 0.0928, 0.8103], ["La", 0.4222, 0.3081, 0.7997], ["O", 0.7846, 0.4766, 0.7454], ["La", 0.6777, 0.0963, 0.6593], ["Ti", 0.992, 0.1918, 0.9414], ["N", 0.6587, 0.326, 0.6345], ["O", 0.4997, 0.502, 0.9643], ["O", 0.163, 0.8522, 0.9635], ["O", 0.3478, 0.1754, 0.6267], ["O", 0.3141, 0.7794, 0.7519], ["O", 0.1647, 0.8588, 0.6287]]}, "definitions": "The barrier for holes is the channel's valence edge less the insulator's, and that for electrons is the insulator's conduction edge less the channel's. By our own rule, the glass's valence edge passes over one filled level for every 20 anions, which in oxides usually puts it 0.2 to 0.7 eV under the highest, and with nitrogen can put it further. Its conduction edge passes over up to as many empty levels that are spread over fewer than ten atoms.", "run_times": ["r²SCAN and HSE06 on the channel's crystal (8 atoms): 8 s on 16 vCPUs (Intel Xeon).", "melt, quench and vibrations of the glass with PET-MAD, 6 runs (101 atoms): 1,390 to 2,125 s each on 4 vCPUs (AMD EPYC).", "r²SCAN relaxation of the glass in the DFT code, 6 runs (101 atoms): 418 to 1,112 s each on 16 vCPUs (AMD EPYC, Intel Xeon).", "levels of the glass in the DFT code, once with HSE06 and twice with dielectric-dependent PBE0, 6 runs (101 atoms): 565 to 717 s each on 16 vCPUs (Intel Xeon).", "melt and quench of the insulator on the channel with PET-MAD, 10 runs (268 atoms): 666 to 2,121 s each on 16 vCPUs (AMD EPYC, Intel Xeon).", "r²SCAN relaxation of the stack in the DFT code, 10 runs (364 atoms): 307 to 1,078 s each on 16 vCPUs (Intel Xeon)."]}